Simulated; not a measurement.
{"formula": "Ni2AgAl3", "space_group": "P4/mmm", "property": "optical response and colour of a metal", "method": {"name": "r²SCAN", "program": "dft", "known_error": "In our tests on 21 metals, its reflectance near 633 nm missed the measured one by 4 percentage points in the median, but by 19 to 28 in copper, TiN and AuAl₂, and in an earlier test by 38 in VN."}, "notes": ["The spectrum is that of independent particles, without local fields or spin–orbit coupling. The free electrons' damping isn't calculated, but taken as 0.1 eV. The transitions between bands are smeared by 0.1 eV, and their lifetimes, which would smooth peaks and dips, are left out.", "A reflectance is a flat surface's at normal incidence, and the colour is that of its mirror reflection in daylight. They and ε are means over polarisations. The film is free-standing and has that mean ε, and the sunlight is AM1.5G. The sphere is far smaller than the wavelength, and a value for a range is a mean over photon energy. The dip is the lowest clear local minimum from 390 to 750 nm, and its place is only rough.", "The lowest plasmon is taken as the first energy at which ε₁ rises through zero with an ε₂ under 2, or under 5 if that zero is sharp. The strongest peak of energy loss can lie far higher. Over 8 eV ε₁ often grazes zero, so the plasmon can be many eV wide, and another zero could have counted. Its energy hasn't been tested against measurement."], "values": {"unscreened_plasma_energy_of_free_electrons_eV": 6.98, "polarisation_of_plasmon_and_onset": "none, as they are those of the mean ε", "lowest_plasmon_eV": 17.09, "interband_onset_eV": null, "reflectance_percent": {"450 nm": 54, "550 nm": 47, "633 nm": 48, "650 nm": 47}, "permittivity_at_633_nm": {"ε1": 0.8, "ε2": 15}, "dip_in_reflectance": {"wavelength_nm": 540, "reflectance_percent": 47}, "interband_ε2": {"0.5 eV": 14, "0.75 eV": 6.4, "1 eV": 4.9, "1.25 eV": 4.5, "1.5 eV": 12, "2 eV": 15, "3 eV": 13, "5 eV": 9.2}, "colour_CIELAB": {"L*": 75, "a*": 2, "b*": -6, "C*": 6}, "sunlight_absorbed_by_an_opaque_piece_percent": 38, "daylight_through_a_10_nm_film_percent": 28, "width_of_hyperbolic_range_eV": 0.0, "absorption_of_a_small_sphere_in_water_um2_per_um3": {"400 to 700 nm": 16, "700 to 1350 nm": 8.4}, "mean_interband_ε2_from_800_to_2500_nm": 7.0}, "structure": {"cell": {"a": 2.875, "c": 9.582}, "sites": [["Ni", "2g", 0, 0, 0.3491], ["Ag", "1a", 0, 0, 0], ["Al", "1d", 0.5, 0.5, 0.5], ["Al", "2h", 0.5, 0.5, 0.2042]], "relaxed_in": "r²SCAN", "starting_structure": "a calculated one from the Alexandria database"}, "ground_state": {"method": "r²SCAN", "program": "dft", "energy_above_hull_meV_per_atom": 73, "magnetic_order": "none"}, "notes_on_the_results": {"notes": ["The free electrons' plasma energy is 6.98 eV (7.0 across c and 6.9 along c). The mean ε₁ first rises through zero at 1.84 eV, but with an ε₂ of 14 that is too damped to count as a plasmon. The lowest zero that is sharp, or has little loss, is the plasmon at 17.09 eV.", "Up to 8 eV, the mean ε₂ of the transitions between bands has local peaks of 17 at 2.6 eV and 11 at 4.4 eV. It is already over 1 at 0.3 eV, the lowest energy that is looked at, so no onset is given. A clear window, in which it stays under 1 just above the plasmon, is looked for only where the plasmon lies under 5 eV.", "At 633 nm, depending on the polarisation, it reflects 45% across c and 53% along c, a contrast of 8 points.", "The absorption of a small sphere of it in water has no strong, clear peak between 0.5 and 5 eV, but rises to 58 μm² per μm³ by 5 eV. The sphere's plasmon needs ε₁ near −3.5 and a small ε₂.", "From 2.13 eV to 2.72 eV, ε₁ is negative for one polarisation and positive for another, and that is the widest of several such stretches. But to count as hyperbolic it has to be larger in size than ε₂ in both, and no such range is 0.05 eV wide. Within that stretch it comes nearest at 2.47 eV, where ε is 3.7 + 16i across c and −4.7 + 21i along c."]}, "run_times": {"this_property": ["r²SCAN single point with independent-particle optics (6 atoms, 726 k-points, 363-point k-mesh for the optics, 69 bands, k·p interpolation between the k-points): 45 s on 4 vCPUs (AMD EPYC)."]}}